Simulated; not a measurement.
{"formula": "C7H10N2O6", "space_group": "C2/c", "property": "effective masses", "method": {"name": "r²SCAN+rVV10 without spin–orbit coupling or phonons, as the bare bands' conductivity masses, averaged over each edge's carriers at 300 K", "program": "The DFT code and BoltzTraP2 26.3.1"}, "notes": ["A carrier's mass is the harmonic mean over directions.", "The distance to the next band is the least at one k-point, among the states within 0.1 eV of the edge.", "Coordinates of k are in the reciprocal axes of the conventional cell.", "The remaining notes are on the crystal's structure and ground state.", "In a crystal of molecules, the gap in r²SCAN+rVV10 was typically 35 to 45% narrower than by G₀W₀ in our tests."], "structure": {"cell": {"a": 14.577, "b": 4.711, "c": 12.981, "beta": 114.82}, "sites": [["C", "4e", 0, 0.0741, 0.25], ["C", "8f", 0.0884, 0.1071, 0.7587], ["C", "8f", 0.1451, 0.3865, 0.0335], ["C", "8f", 0.2336, 0.2875, 0.1384], ["H", "8f", 0.0091, 0.2745, 0.9345], ["H", "8f", 0.0208, 0.2108, 0.3245], ["H", "8f", 0.1823, 0.1005, 0.4029], ["H", "8f", 0.2137, 0.3088, 0.2103], ["H", "8f", 0.2452, 0.0614, 0.1283], ["O", "8f", 0.0651, 0.2296, 0.0119], ["O", "8f", 0.0803, 0.2957, 0.6881], ["O", "8f", 0.1498, 0.4145, 0.4757], ["N", "8f", 0.1771, -0.0512, 0.3449]], "relaxed_in": "r²SCAN+rVV10", "starting_structure": "a measured one from the Crystallography Open Database"}, "values": {"electron_mass_mₑ": 6.1, "electron_masses_by_direction_mₑ": {"at 19° from the normal to the ab plane": 3.2, "at 19° from a": 10, "along b": 12}, "electron_density_of_states_mass_mₑ": 9.7, "effective_density_of_conduction_states_at_300_K_per_cm3": 7.6e+20, "conduction_bottom_at": "near k = (1, 0.22, 0)", "distance_to_the_next_conduction_band_eV": 0.0, "hole_mass_mₑ": 5.6, "hole_masses_by_direction_mₑ": {"along a": 3.5, "along b": 7.0, "normal to the ab plane": 9.5}, "hole_density_of_states_mass_mₑ": 5.1, "effective_density_of_valence_states_at_300_K_per_cm3": 2.9e+20, "valence_top_at": "Γ", "distance_to_the_next_valence_band_eV": 0.0}, "ground_state": {"method": "r²SCAN+rVV10", "program": "dft", "energy_above_hull_meV_per_atom": 139, "magnetic_order": "none"}, "notes_on_the_results": {"notes": ["The remaining notes are on the crystal's structure and ground state.", "Its volume ends 9% smaller and its cell's c ends 9% shorter than in the measured structure from which it began. The calculation leaves out thermal and zero-point expansion."], "on_the_method": {"known_error": "We have no test on crystals of molecules or on bands as narrow as its electrons' and holes', whose masses depend strongly on the functional, and whose real carriers often hop as small polarons."}}, "run_times": {"this_property": ["r²SCAN+rVV10 single point with band energies, 7 runs (50 atoms, 25 k-points): from 8 s (bands at 43 k-points) to 1.7 min (bands at 320 k-points) on 16 vCPUs, summing to 4.3 min.", "BoltzTraP2, band interpolation and Boltzmann transport (50 atoms, 13 bands, 622 irreducible k-points): 27 s on 4 vCPUs (AMD EPYC).", "Together these used 71 vCPU-minutes."]}}